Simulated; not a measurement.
{"formula": "ZnV3O7", "space_group": "Pnma", "property": "refractive index and optical absorption", "method": {"name": "r²SCAN+U by independent particles, moved to HSE06's gap, without excitons, local fields, phonons or spin–orbit coupling", "program": "dft", "known_error": "We have no test on magnets, and in our tests on 54 other crystals with direct gaps over 1.2 eV, it missed the refractive index measured below the gap by 3% on average."}, "notes": ["In a magnet one shift for all transitions is crude, and those within an ion's own shell, which colour many such crystals, are missing.", "The onsets share the error of HSE06's gap. In our tests on seven magnetic oxides of Ti or V, HSE06's gap was 0.9 to 2.2 eV wider than the measured one.", "Coordinates of k are in the reciprocal axes of the conventional cell.", "The remaining notes are on the crystal's structure and ground state.", "r²SCAN+U can choose the wrong magnetic order, or give one to a crystal that really has none.", "A U can give moments to a compound with one d electron that really has none, as it does the metal SrVO₃, and VO₂, whose ions really pair."], "values": {"refractive_index_at_long_wavelengths": 2.05, "electronic_permittivity": 4.2, "refractive_index_at_589_nm": 2.11, "refractive_index_at_589_nm_by_polarisation": {"along a": 2.21, "along b": 2.11, "along c": 2.01}, "birefringence_at_long_wavelengths": 0.198, "birefringence_at_589_nm": 0.204, "abbe_number": 22, "onset_of_direct_absorption_at_1_per_μm_eV": 3.41, "onset_above_band_gap_eV": 0.05, "onset_of_direct_absorption_at_10_per_μm_eV": 3.98, "direct_absorption_at_589_nm_per_μm": 0, "efficiency_of_an_ideal_solar_cell_0.5_μm_thick_by_direct_absorption_percent": 1.7}, "structure": {"cell": {"a": 9.985, "b": 10.087, "c": 5.322}, "sites": [["Zn", "4c", 0.0611, 0.25, 0.1165], ["V", "4c", 0.2818, 0.25, 0.7246], ["V", "8d", 0.1851, 0.5295, 0.7338], ["O", "4c", 0.4451, 0.25, 0.707], ["O", "8d", 0.0353, 0.5954, 0.7374], ["O", "8d", 0.2094, 0.1211, 0.9714], ["O", "8d", 0.219, 0.1145, 0.5016]], "relaxed_in": "r²SCAN+U (U = 1 eV on V)", "starting_structure": "a calculated one from the Alexandria database"}, "ground_state": {"method": "r²SCAN+U", "program": "dft", "energy_above_hull_meV_per_atom": 40, "magnetic_order": "ferromagnetic"}, "notes_on_the_results": {"notes": ["Every transition is moved up by 1.56 eV, which makes the least direct gap 3.39 eV, as in HSE06. The band gap in HSE06 is 3.35 eV, and without phonons nothing is absorbed between the two.", "The transition across r²SCAN+U's least direct gap, at a point near k = (0.25, 0, 0.19), is forbidden or nearly so: its Kane energy 2|p|²/m is under 0.01 eV. The first transition at that point whose mean Kane energy is 1 eV or more lies 2.99 eV higher.", "The polarisations' onsets lie close together: their spread, from where one reaches 1 per μm to where all do, is 0.05 eV.", "Up to 10 eV, the mean ε₂, smoothed, has peaks of 1.5 at 4.1 eV, 1.2 at 4.6 eV and 7.0 at 7.9 eV."]}, "run_times": {"this_property": ["HSE06 single point with band energies (44 atoms, 16 k-points, bands at 7 k-points, spin-polarised): 91 s on 32 vCPUs (AMD EPYC).", "r²SCAN+U single point with independent-particle optics, 2 runs (44 atoms, 72 k-points, spin-polarised): 1.7 min (1 k-point for the optics, 120 empty bands) and 39 min (180 empty bands) on 16 vCPUs (AMD EPYC).", "Together these used 12 vCPU-hours."]}}